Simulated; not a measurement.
{"formula": "AmSiBO5", "space_group": "P3_1", "property": "refractive index and optical absorption", "method": {"name": "r²SCAN by independent particles, moved to HSE06's gap, without excitons, local fields, phonons or spin–orbit coupling", "program": "dft", "known_error": "We have no test on magnets, and in our tests on 54 other crystals with direct gaps over 1.2 eV, it missed the refractive index measured below the gap by 3% on average."}, "notes": ["Spin–orbit coupling, which is left out, splits a partly filled f shell, and may change the gap and this spectrum markedly.", "The onsets share the error of HSE06's gap. We have no test on such magnets, and in our tests on four magnetic dioxides of actinides HSE06 missed the measured gap by 0.3 eV on average.", "Coordinates of k are in the reciprocal axes of the conventional cell.", "The remaining notes are on the crystal's structure and ground state.", "Nearly all the compounds of Am from which the hull is built are copies of like elements' compounds, so a missing competing phase is likelier than usual.", "A partly filled 5f shell has several states in r²SCAN, and a calculation can end in one that is up to 0.1 eV per atom above the lowest, with another gap and another ranking of the magnetic orders. In our tests against measurement, r²SCAN bound trivalent americium too weakly, by about 0.8 eV for each Am atom, and tetravalent by 0.4. So it can make americium divalent where it really isn't.", "The ground state's moments on americium are the spins alone, without the orbital moments that spin–orbit coupling brings. In trivalent americium, the usual kind, the orbital moment cancels the spin, so americium may really have no moment.", "r²SCAN puts the filled 5f levels of americium too high and the empty ones too low, so the real gap may be much wider than r²SCAN's, as it was by 1.5 to 2 eV in our tests of three dioxides.", "With spin–orbit coupling a gap in r²SCAN is usually too narrow, so it needn't be nearer the real one than the gap without.", "r²SCAN can choose the wrong magnetic order, or give one to a crystal that really has none."], "caution": "Some of these results are doubtful; see the notes after them.", "values": {"refractive_index_at_long_wavelengths": 1.78, "electronic_permittivity": 3.17, "refractive_index_at_589_nm": 1.81, "refractive_index_at_589_nm_by_polarisation": {"across c": 1.81, "along c": 1.79}, "birefringence_at_long_wavelengths": 0.015, "birefringence_at_589_nm": 0.02, "abbe_number": 37, "onset_of_direct_absorption_at_1_per_μm_eV": 3.45, "onset_above_band_gap_eV": 0.02, "onset_of_direct_absorption_at_10_per_μm_eV": 3.51, "direct_absorption_at_589_nm_per_μm": 0, "efficiency_of_an_ideal_solar_cell_0.5_μm_thick_by_direct_absorption_percent": 1.4}, "structure": {"cell": {"a": 6.776, "c": 6.696}, "sites": [["Am", "3a", 0.0022, 0.4084, 0], ["Si", "3a", 0.0011, 0.4198, 0.4962], ["B", "3a", 0.1161, 0.1026, 0.3537], ["O", "3a", 0.0581, 0.0039, 0.551], ["O", "3a", 0.1405, 0.3354, 0.3475], ["O", "3a", 0.1532, 0.6067, 0.6612], ["O", "3a", 0.3524, 0.1575, 0.3032], ["O", "3a", 0.524, 0.3838, 0.6701]], "relaxed_in": "r²SCAN", "starting_structure": "a guess, made by putting other elements into another crystal's structure, with its cell estimated from like compounds, by learned potentials and a fit to DFT's volumes"}, "ground_state": {"method": "r²SCAN", "program": "dft", "energy_above_hull_meV_per_atom": 0, "magnetic_order": "ferromagnetic"}, "notes_on_the_results": {"notes": ["Every transition is moved up by 2.73 eV, which makes the least direct gap 3.45 eV, as in HSE06. The band gap in HSE06 is 3.43 eV, and without phonons nothing is absorbed between the two.", "The transition across r²SCAN's least direct gap, at a point near k = (0, 0, 0.25), is forbidden or nearly so: its Kane energy 2|p|²/m is under 0.01 eV. No transition at that point up to 3.0 eV higher has a mean Kane energy of 1 eV. But absorption is strong just above that gap, so the transition across the least direct gap doesn't describe the edge.", "The polarisations' onsets lie close together: their spread, from where one reaches 1 per μm to where all do, is 0.01 eV.", "Up to 10 eV, the mean ε₂, smoothed by 0.1 eV, has 5 peaks, of which the lowest in energy and the most prominent are 0.82 at 3.6 eV, 0.23 at 4.6 eV, 1.5 at 8.3 eV and 1.8 at 9.2 eV.", "The shift exceeds the gap that it corrects, so the strength of the absorption near the edge is uncertain. Where that absorption is strong, the index is uncertain too, even at long wavelengths. In a magnet one shift for all transitions is crude, and those within an ion's own shell, which colour many such crystals, are missing. With Am, spin–orbit coupling could lower the edge by anything from almost nothing to about 1.2 eV, and no value from this spectrum is corrected for that. If p, d or f levels of Am form a band edge, spin–orbit coupling mixes them, which can brighten a weak or forbidden transition, though not one that parity forbids. r²SCAN misplaces the f levels of Am, so the transitions from or to them are unreliable.", "The remaining notes are on the crystal's structure and ground state.", "One compound that might be among its lowest competing phases, Am₃Si₂O₇(BO₃) (structure by analogy, space group Pbca, with 128 atoms in its primitive cell), went uncalculated, so the energy above the hull may be too low."]}, "run_times": {"this_property": ["HSE06 single point with band energies, 2 runs (24 atoms, 3×3×3 k-mesh, bands at 5 k-points, spin-polarised): 4.8 to 8.4 min each on 16 vCPUs (Intel Xeon).", "PBEsol+U single point, 2 runs (24 atoms, 12 k-points, spin-polarised): 24 to 52 s each on 4 vCPUs (Intel Xeon).", "PBEsol+U search for the lowest filling of the orbitals (24 atoms, 12 k-points, spin-polarised, light settings): 2.0 min on 4 vCPUs (Intel Xeon).", "r²SCAN single point with independent-particle optics, 2 runs (24 atoms, 180 k-points, spin-polarised): 2.8 min (1 k-point for the optics, 66 empty bands) and 28 min (99 empty bands, k·p interpolation between the k-points) on 16 vCPUs (Intel Xeon).", "Together these used 12 vCPU-hours."]}}